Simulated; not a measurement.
{"film": "amorphous In–Ga–Zn oxide (In:Ga:Zn = 2:1:1)", "defect": "one H in an oxygen vacancy", "method": "Plane-wave PAW DFT in VASP 6.6.1, with the potentials In_d, Ga_d_GW, Zn, O and H, at 450 eV, in a periodic amorphous cell of about 72 metal atoms, made self-consistent at the one k-point (¼, ¼, ¼). Each run begins with a rough one in PBEsol, which in a charged cell gives a BRMIX warning, as it starts from neutral atoms. Every run is a single point at a structure that r²SCAN relaxed in our DFT code, in a cell that a learned potential had quenched. A defect's structure is a minimum from a search about one site. It needn't be the lowest there, nor its charge the stable one. The cell has one defect for about 100 O, and a uniform background cancels any charge. Its O are matched to the perfect film's by the least movement, which also names any vacant site, and a distance from the defect is from the nearest of that site and its H. r²SCAN and LAK are meta-GGAs, and HSE06 is a screened hybrid. A quadrupole coupling, as NMR sees it, is C_Q = eQV_zz/h, where V_zz is the largest principal value in size of the electric field gradient at the nucleus, with the atoms at rest and no spin. η is that tensor's asymmetry, from 0 to 1, and near 1 the sign of C_Q means little. Q is 2.85783 for ²H, −25.58 for ¹⁷O, 772 for ¹¹⁵In, 107 for ⁷¹Ga and 122 for ⁶⁷Zn, in mb (Pyykkö, Mol. Phys. 116, 1328, 2018), the last good to 8%. The cores are frozen, so their polarisation is left out. The atoms described are any H, any hydroxyl's O, the nearest metal to any H on metal and, where electrons are trapped, the nearby metal or pair of metals whose spheres gain most s electrons in r²SCAN. Beside an H, those must also match the metals that hold the electrons in our DFT code. If that leaves no O or no metal, the most changed one is added, which is that within 4 Å whose 1s level the defect moves most, up or down. In, Ga and Zn count as bonded to O within 2.65, 2.35 and 2.5 Å, and to H within 2.45, 2.2 and 2.25, and H to O within 1.3.", "film's_making": "The film is modelled by 8 cubic, periodic and stoichiometric cells of 171 atoms, with no surface and no hydrogen of their own. A learned potential cooled each from a melt, at 10 K/ps from 1,900 to 700 K, at no pressure. r²SCAN relaxed the cells to zero pressure, though a cube keeps a shear stress of about 1 GPa, and aged them: it put a vacancy (neutral, and +2) or a proton at each O, or a hydride beside each metal atom, relaxed, undid that and relaxed again, and kept any form that was over 0.04 eV lower with no O–O or metal–metal bond. A wider search can still find lower ones. A sputtered or ALD film isn't made so, and its structure may differ.", "known_errors": "Against PySCF's r²SCAN with all electrons in 11 small molecules, the gradients at In, Ga and Zn were on average 10 to 12% too small with the usual potentials, and 2 to 4% with semicore ones, which free the next s and p shells. With either they were about 4% too small at O, and 3% too large at H. In four cells of amorphous InGaZnO₄, semicore potentials raised In's by 10%, Ga's by 9% and Zn's by 4%. No value here is corrected for that. In five defects' cells with the usual potentials, a cutoff of 600 eV or four k-points moved an element's in r²SCAN by under 1% on average. No larger cell was tried, and no second code has repeated a film.", "lab_check": "Against seven measured couplings of Zn, Ga and O in crystalline oxides and hydroxides, r²SCAN's median miss was 20%, which misses our bar of 15%, LAK's 20% and HSE06's 18%. r²SCAN's were 20 to 26% too small at three Ga, 43% at the one Zn, and up to 17% too large at three O. With semicore potentials, which we tried afterwards, its median miss was 18%. We found none at In or H, or in a film.", "series": "Quadrupole couplings: single H atoms in oxygen vacancies in amorphous In–Ga–Zn oxide (In:Ga:Zn = 2:1:1)", "cell": {"name": "cell 2, site 107", "atoms_with_no_defect": "In36 Ga18 Zn18 O99", "side_Å": 13.01, "film's_density_g/cm³": 6.1}, "charge": "+1", "hydrogen_is": "H on metal", "metals_about_the_vacant_site_in_the_perfect_film": "In3Zn", "atoms_within_4_Å_of_the_defect_or_described_below,_by_their_numbers_in_this_cell,_xyz_in_Å": "the vacant site: -0.12 0.09 -0.02; H 170: 0.00 0.00 0.00; In 31: -0.33 -1.63 0.77; In 5: 1.31 0.99 1.43; In 6: -2.28 0.87 -0.09; O 118: -2.09 -0.47 1.64; O 167: 1.40 2.23 -0.23; O 92: 0.58 -0.72 2.62; O 148: -1.96 0.37 -2.16; O 100: 0.41 -2.47 -1.36; O 98: -0.26 2.22 2.02; O 106: 0.80 0.27 -3.00; O 90: 3.08 -0.67 1.26; O 82: -1.99 2.92 -0.32; O 155: 1.25 -2.96 1.27; Ga 53: -0.73 1.26 -3.23; Zn 57: 0.40 -1.62 -3.05; O 91: -1.72 -3.11 0.45; In 10: 0.02 3.71 0.50; Ga 44: 2.17 -1.80 2.50; O 136: -3.83 -0.55 -0.56; O 134: -0.48 2.99 -2.66; Ga 40: 2.90 2.44 -1.23; O 125: 3.66 0.69 -1.46", "about_this_form": ["The film doesn't go back once this defect is undone, so its changes include a lasting rearrangement."], "nuclei": [{"nucleus": "²H of atom 170", "is": "an H on metal", "neighbours_(and_how_many_O_each_metal_has)": "In at 1.83 Å (5 O), In at 2.18 Å (5 O), In at 2.44 Å (5 O); nearest O at 2.65 and 2.69 Å", "C_Q_MHz": {"r²SCAN": 0.034, "LAK": 0.036, "HSE06": 0.034}, "η": {"r²SCAN": 0.56, "LAK": 0.57, "HSE06": 0.59}}, {"nucleus": "¹⁷O of atom 90", "is": "the most changed O within 4 Å", "neighbours_(and_how_many_O_each_metal_has)": "Ga at 1.91 Å (5 O), In at 2.08 Å (4 O), In at 2.25 Å (6 O), In at 2.43 Å (5 O)", "from_the_defect_Å": 3.39, "in_the_perfect_film": "Ga at 1.89 Å (5 O), In at 2.17 Å (5 O), In at 2.22 Å (6 O), In at 2.61 Å (6 O)", "moved_from_there_Å": 0.19, "in_the_perfect_film_in_r²SCAN": {"C_Q_MHz": -2.76, "η": 0.95}, "C_Q_MHz": {"r²SCAN": -2.62, "LAK": -2.4, "HSE06": -2.83}, "η": {"r²SCAN": 0.39, "LAK": 0.37, "HSE06": 0.38}}, {"nucleus": "¹¹⁵In of atom 31", "is": "the nearest metal to an H on metal", "neighbours": "O at 2.05, 2.13, 2.26, 2.28 and 2.40 Å; H at 1.83 Å; nearest metal Ga at 3.05 Å", "from_the_defect_Å": 1.83, "in_the_perfect_film": "O at 2.05, 2.11, 2.12, 2.16, 2.17 and 2.56 Å; nearest metal In at 3.05 Å", "moved_from_there_Å": 0.31, "in_the_perfect_film_in_r²SCAN": {"C_Q_MHz": 274, "η": 0.64}, "C_Q_MHz": {"r²SCAN": -283, "LAK": -282, "HSE06": -299}, "η": {"r²SCAN": 0.85, "LAK": 0.84, "HSE06": 0.84}}], "other_atoms_within_4_Å": {"columns": "the atom (and its neighbours), its distance from the defect in Å, C_Q in MHz in the perfect film in r²SCAN, the same here in r²SCAN, LAK and HSE06, and η here in r²SCAN", "rows": ["In 5 (5 O and 1 H, was 6 O) 2.18 157 117 115 123 0.51", "In 6 (5 O and 1 H, was 6 O) 2.29 143 281 278 294 0.58", "O 118 (In4) 2.63 -4.31 3.95 3.80 4.03 0.70", "O 167 (In2Ga) 2.63 4.74 5.11 4.75 5.35 0.42", "O 92 (In3Ga) 2.78 2.32 2.55 2.47 2.59 0.62", "O 148 (InGa2) 2.84 4.56 4.92 4.50 5.22 0.29", "O 100 (In3Zn) 2.85 3.77 -2.52 -2.40 -2.59 0.55", "O 98 (In2Zn) 2.95 2.53 2.92 2.66 3.10 0.64", "O 106 (InGaZn) 3.11 4.63 5.13 4.76 5.35 0.78", "O 82 (In3Ga) 3.40 -2.33 -2.61 -2.42 -2.75 0.56", "O 155 (In2GaZn) 3.46 -0.89 1.45 1.33 1.56 0.72", "Ga 53 (4 O) 3.47 -11.7 -5.8 -5.7 -6.2 0.97", "Zn 57 (4 O) 3.47 29.3 26.3 26.7 26.6 0.63", "O 91 (In3) 3.58 3.45 3.47 3.13 3.72 0.30", "In 10 (7 O) 3.66 -121 -103 -102 -107 0.75", "Ga 44 (5 O) 3.77 12.8 18.3 18.3 18.9 0.13", "O 136 (In3Ga) 3.80 -1.39 -1.28 -1.19 -1.32 0.80", "O 134 (InGa2) 3.93 5.70 5.69 5.31 5.93 0.25", "Ga 40 (4 O) 3.99 21.2 18.0 18.1 18.5 0.38", "O 125 (In2Ga, was In2GaZn) 4.00 -2.44 3.20 -2.96 3.43 0.98"]}, "run_times": ["r²SCAN ground state, with core levels and field gradients, in VASP, 2 runs (171 atoms): 487 to 496 s each on 16 vCPUs (AMD EPYC).", "LAK ground state, with core levels and field gradients, in VASP (171 atoms): 506 s on 16 vCPUs (AMD EPYC).", "HSE06 ground state, with core levels and field gradients, in VASP (171 atoms): 2,807 s on 16 vCPUs (Intel Xeon)."]}